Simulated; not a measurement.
{"formula": "Y3Ni2Ge4", "space_group": "C2/m", "property": "Bader charges", "method": {"name": "r²SCAN, with Bader's analysis of the density", "program": "our DFT code", "known_error": "In our tests on over 100 crystals, our DFT code's and VASP's mean charges of an element differed by 0.01 e in the median, and by about 0.3 e at most, in perchlorates, where our DFT code's match a calculation with all the electrons."}, "notes": ["Sites are numbered by element in the order of the structure's list, and are given only where an element's atoms differ by 0.05 e or more.", "A Bader charge is not an oxidation state: in a salt it's usually smaller, and in an alloy it also counts how the atoms share the space.", "Our own script averages the atoms' charges, and gives any maximum of the density on a bond between two like atoms of a non-metal or metalloid to those atoms.", "Electrons between the atoms, as in an electride, count as an atom's unless the density has a maximum there."], "values": {"mean_charges_e": {"Y": 1.73, "Ni": -0.75, "Ge": -0.92}, "charges_of_unlike_sites_e": {"Ge1": -0.95, "Ge2": -0.9}, "mean_basin_volumes_Å3": {"Y": 15.7, "Ni": 17.7, "Ge": 22.9}}, "structure": {"cell": {"a": 10.721, "b": 4.094, "c": 8.101, "beta": 101.28}, "sites": [["Y", "2a", 0, 0, 0], ["Y", "4i", 0.339, 0, 0.3402], ["Ni", "4i", 0.3937, 0, 0.719], ["Ge", "4i", 0.061, 0, 0.3805], ["Ge", "4i", 0.2813, 0, 0.9275]], "relaxed_in": "r²SCAN", "starting_structure": "a calculated one from the Alexandria database"}, "ground_state": {"method": "r²SCAN", "program": "our DFT code", "energy_above_hull_meV_per_atom": 0, "magnetic_order": "none"}, "run_times": {"this_property": ["Our DFT code, r²SCAN single point with Bader charges (9 atoms, 576 k-points): 19 s on 16 vCPUs (AMD EPYC)."]}}